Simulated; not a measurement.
{"formula": "PtS2", "space_group": "P-3m1", "property": "relaxed structure and ground state", "method": {"name": "revPBE", "program": "dft", "in_general": "The crystal is relaxed with density functional theory in a plane-wave PAW code, using revPBE, a GGA functional, with spin. DFT starts from a learned potential's guess (PET-MAD or PET-OMat) where that lies near the starting structure, and from the starting structure too where the guess goes far. A few collinear magnetic orders are tried wherever a moment survives, and the relaxation keeps the starting symmetry unless such an order lowers it. All this is at 0 K, for perfectly ordered crystals, without zero-point energy, spin–orbit coupling, a Hubbard U or long-range dispersion forces."}, "caution": "Some of these results are doubtful; see the notes after them.", "values": {"volume_Å3_per_atom": 30.54, "density_g_per_cm3": 4.7, "formation_energy_eV_per_atom": -0.333, "band_gap_eV": 1.72, "least_direct_gap_eV": 1.83, "magnetic_order": "none"}, "structure": {"cell": {"a": 3.594, "c": 8.19}, "sites": [["Pt", "1a", 0, 0, 0], ["S", "2d", "1/3", "2/3", 0.1501]], "relaxed_in": "revPBE", "starting_structure": "a measured one from the Crystallography Open Database", "before_relaxation": {"space_group": "P-3m1", "cell": {"a": 3.537, "c": 5.019}, "sites": [["Pt", "1a", 0, 0, 0], ["S", "2d", "1/3", "2/3", 0.25]]}}, "measured": ["The calculation began from the structure of COD 1541044 (Zeitschrift für Physikalische Chemie, Abteilung B: Chemie der Elementarprozesse, Aufbau der Materie 2, 349, 1929)."], "notes_on_the_results": {"notes": ["Relaxed PtS₂: space group P-3m1, 3 atoms in the primitive cell, 30.54 Å³ per atom, 4.70 g/cm³", "Neighbours: Pt has 6 S at 2.41 Å [PtS₆ octahedron, angles 84 to 96°]. S has 3 Pt at 2.41 Å. The shortest Pt–Pt distance is 3.59 Å.", "The strongest bonds, judged by their lengths, form layers, and the shortest contact between those is S–S at 6.10 Å.", "DFT ends in this structure from a learned potential's guess, which lay near the starting structure.", "Formation energy: −0.333 eV per atom, from fcc Pt (space group Fm-3m) and orthorhombic S₈ (space group Fddd).", "Magnetism: no moments survive from a start with parallel spins.", "Band gap (revPBE): 1.72 eV, indirect, from a point near k = (0.17, 0.17, 0) to a point near k = (0, 0.24, 0.32). The least direct gap is 1.83 eV, at a point near k = (0, 0.23, 0.24). Here k is in the reciprocal axes of the conventional cell."], "on_the_method": {"caveats": ["Its layers, chains or molecules are all but unbound in this functional, so its volume probably depends on where the relaxation stopped."]}}, "run_times": {"this_calculation": ["revPBE single point (3 atoms, 240 k-points, spin-polarised): 3 s on 4 vCPUs (Intel Xeon).", "revPBE relaxation, 3 runs (3 atoms): from 6 s (540 k-points, 2 steps) to 77 s (240 k-points, 26 steps) on 4 vCPUs (Intel Xeon), summing to 93 s.", "revPBE single point with band energies, 2 runs (3 atoms, 144 k-points): 4 s (bands at 20 k-points) and 6 s (bands at 71 k-points) on 4 vCPUs (Intel Xeon).", "Together these used 7.1 vCPU-minutes."]}}